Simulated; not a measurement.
{"formula": "Sc3SnC", "space_group": "Pm-3m", "property": "thermal expansion", "method": {"name": "the quasi-harmonic approximation to first order (Grüneisen's relation), by finite displacements in r²SCAN", "program": "The DFT code for the forces and stresses, with our own scripts for the phonons and their sums", "known_error": "In our test of r²SCAN on 24 metals, mostly elements, the mean coefficient near 300 K was typically 10% from the measured one, and nine in ten were within 27%."}, "notes": ["The phonons are frozen waves at 2 special wavevectors, in supercells of up to 20 atoms, with the crystal pulled and pushed by up to 0.8%.", "The modes and the stiffness are kept as at 0 K, so above 300 K a real crystal's coefficient usually rises further than these do.", "The full quasi-harmonic approximation, which lets the crystal soften as it swells and here, as a simplification, takes each frequency as a straight line in the strain, is no surer than the first order.", "In our test, a finer set of wavevectors typically moved the Grüneisen parameter of a group of modes by under 0.1, but by up to 0.4, and its mean frequency by up to 6%.", "The listed modes are at the volume of 0 K, and their Grüneisen parameters are for pressure from all sides. A single mode's is less sure than a group's, above all at a low frequency.", "Left out are defects, melting and other changes of phase, and any anharmonicity beyond the modes' shift with strain.", "A mean coefficient is over the directions, and at one temperature unless a range is named. The bulk moduli are Reuss's bound. Those at 0 and 300 K are the static lattice's at those temperatures' volumes, so they have only the softening that comes from swelling. The modes are grouped by frequency, and their Grüneisen parameters are weighted by heat capacity. Those, the thermal pressures and any compliances are at the volume of 0 K with zero-point motion, and the mean coefficient is the thermal pressure over three times the modulus there.", "Wavevectors q are in the reciprocal axes of the conventional cell.", "The values leave out spin–orbit coupling."], "values": {"mean_linear_expansion_at_300_K_1e-6_per_K": 8.4, "mean_linear_expansion_by_temperature_1e-6_per_K": {"100 K": 4.4, "200 K": 7.2, "300 K": 8.4, "400 K": 9.0, "500 K": 9.3, "700 K": 9.6, "1000 K": 9.9, "1300 K": 10.0}, "mean_linear_expansion_from_300_to_1000_K_1e-6_per_K": 9.4, "fully_quasi_harmonic_expansion_at_300_K_1e-6_per_K": 8.7, "electrons_part_of_expansion_1e-6_per_K": 0.1, "mean_gruneisen_parameter_at_300_K": 1.36, "mean_frequency_by_third_of_the_modes_cm-1": {"lowest": 123, "middle": 212, "highest": 426}, "gruneisen_parameter_by_third_of_the_modes": {"lowest": 1.4, "middle": 1.3, "highest": 1.5}, "part_of_mean_expansion_by_third_of_the_modes_1e-6_per_K": {"lowest": 3.1, "middle": 2.8, "highest": 2.5}, "thermal_pressure_at_300_K_MPa_per_K": 2.7, "zero_point_swelling_percent_of_volume": 0.54, "volume_at_300_K_Å3_per_atom": 18.69, "density_at_300_K_g_per_cm3": 4.72, "static_bulk_modulus_GPa": 107, "bulk_modulus_at_0_K_GPa": 105, "bulk_modulus_at_300_K_GPa": 104, "heat_capacity_at_constant_pressure_at_300_K_J_per_K_mol_atoms": 22.1, "specific_heat_at_300_K_J_per_g_K": 0.417, "electrons_part_of_heat_capacity_J_per_K_mol_atoms": 0.3, "calculated_wavevectors": [{"at": "q = (1/4, 1/4, 0)", "percent_of_zone": 50.0, "modes_as_cm-1_and_gruneisen_parameter": [[88, 1.1], [92, 1.2], [115, 1.5], [154, 1.7], [154, 1.8], [175, 1.41], [190, 1.34], [203, 1.16], [215, 1.24], [260, 0.9], [270, 1.42], [304, 1.31], [496, 1.74], [511, 1.52], [522, 1.45]]}, {"at": "q = (1/2, 1/4, 1/4)", "percent_of_zone": 50.0, "modes_as_cm-1_and_gruneisen_parameter": [[110, 1.2], [110, 1.1], [116, 1.2], [142, 1.6], [146, 1.2], [155, 1.4], [210, 1.45], [222, 1.33], [230, 1.2], [261, 1.42], [267, 1.67], [334, 1.4], [510, 1.56], [511, 1.53], [538, 1.32]]}]}, "structure": {"cell": {"a": 4.523}, "sites": [["Sc", "3c", 0, 0.5, 0.5], ["Sn", "1a", 0, 0, 0], ["C", "1b", 0.5, 0.5, 0.5]], "relaxed_in": "r²SCAN", "starting_structure": "a calculated one from the Materials Project"}, "ground_state": {"method": "r²SCAN", "program": "dft", "energy_above_hull_meV_per_atom": 0, "magnetic_order": "none"}, "notes_on_the_results": {"notes": ["The wavevectors were chosen by the learned potentials PET-OMAD and PET-MAD, which give 8.0 and 9.4 × 10⁻⁶/K for the mean coefficient at 300 K, on structures that the potentials relaxed and DFT didn't. In our tests such a set typically missed a denser one's mean coefficient by 1%, and one time in ten by 4%.", "No mode at these wavevectors has a negative Grüneisen parameter.", "In DFT the crystal has no imaginary mode at the wavevectors that were calculated for these numbers, near the volume that zero-point motion gives it. The electrons are smeared by 0.25 eV, which can hide an instability that comes from states near the Fermi level. The crystal is stable throughout the zone in the learned potentials PET-OMAD, PET-MAD and PET-OMat, on structures that the potentials relaxed and DFT didn't.", "A separate calculation of its harmonic spectrum, by frozen waves, found no imaginary mode at its own wavevectors."]}, "run_times": {"this_property": ["The learned potential PET-OMAD, relaxation, and quasi-harmonic phonons in supercells (5-atom unit cell): 28 s on 4 vCPUs (AMD EPYC).", "The learned potential PET-MAD, relaxation, and quasi-harmonic phonons in supercells (5-atom unit cell): 50 s on 4 vCPUs (AMD EPYC).", "The learned potential PET-OMat, relaxation, and quasi-harmonic phonons in supercells (5-atom unit cell): 29 s on 4 vCPUs (AMD EPYC).", "r²SCAN single point, 6 runs (5 atoms, 11×11×11 k-mesh): 8 to 10 s each on 4 vCPUs (AMD EPYC), summing to 56 s.", "r²SCAN single point, 12 runs (20 atoms): from 22 s to 32 s (both of those: 80 k-points) on 16 vCPUs (AMD EPYC), summing to 5.4 min.", "Together these used 97 vCPU-minutes."]}}